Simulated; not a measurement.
{"formula": "Na2AlVF7", "space_group": "Imma", "property": "effective masses", "method": {"name": "r²SCAN+U without spin–orbit coupling or phonons, as the bare bands' conductivity masses, averaged over each edge's carriers at 300 K", "program": "The DFT code and BoltzTraP2 26.3.1"}, "notes": ["A carrier's mass is the harmonic mean over directions.", "The distance to the next band is the least at one k-point, among the states within 0.1 eV of the edge.", "The moments are held in their order, which a real crystal may have lost at 300 K. Another order, even of nearly the same energy, can halve or double a heavy mass.", "Values are capped at 50 mₑ. A heavier mass is only rough, and the interpolation's noise can make it far too light.", "These masses can depend strongly on the U, and with the same U two codes differed by a quarter in one of our tests. Real carriers in such a crystal may hop as small polarons, which are left out.", "Coordinates of k are in the reciprocal axes of the conventional cell.", "The remaining notes are on the crystal's structure and ground state.", "In our tests on five chlorides and bromides, the gap in r²SCAN with a U was up to 1.5 eV too narrow. We have tested no fluoride, whose gap may be several eV too narrow.", "r²SCAN+U can choose the wrong magnetic order, or give one to a crystal that really has none."], "caution": "Some of these results are doubtful; see the notes after them.", "structure": {"cell": {"a": 7.052, "b": 10.24, "c": 7.418}, "sites": [["Na", "4a", 0, 0, 0], ["Na", "4c", 0.25, 0.25, 0.25], ["Al", "4b", 0, 0, 0.5], ["V", "4d", 0.25, 0.25, 0.75], ["F", "4e", 0, 0.25, 0.8943], ["F", "8h", 0, 0.0796, 0.2784], ["F", "16j", 0.1857, 0.111, 0.5611]], "relaxed_in": "r²SCAN+U (U = 1 eV on V)", "starting_structure": "a calculated one from the Open Quantum Materials Database"}, "values": {"electron_mass_mₑ": 0.6, "electron_masses_by_direction_mₑ": {"along b": 0.59, "along c": 0.6, "along a": 0.61}, "electron_density_of_states_mass_mₑ": 0.6, "effective_density_of_conduction_states_at_300_K_per_cm3": 1.2e+19, "conduction_bottom_at": "Γ", "distance_to_the_next_conduction_band_of_its_spin_eV": 1.62, "hole_mass_mₑ": "over 50", "hole_masses_by_direction_mₑ": {"along a": "over 50", "along c": "over 50", "along b": "over 50"}, "hole_density_of_states_mass_mₑ": "over 50", "valence_top_at": "zone-boundary point k = (0.5, 0, 0.5)", "distance_to_the_next_valence_band_of_its_spin_eV": 0.0}, "ground_state": {"method": "r²SCAN+U", "program": "dft", "energy_above_hull_meV_per_atom": 14, "magnetic_order": "antiferromagnetic"}, "notes_on_the_results": {"notes": ["Holes, whose edge lies at the zone-boundary point k = (0.5, 0, 0.5): 220 mₑ along a, 1300 along c and 2200 along b, with a harmonic mean of 510. Their density-of-states mass, with all bands and valleys, is 56 mₑ. At the edge's own wavevector, the next band of its spin lies 0.02 eV lower. Among the states within 0.1 eV of the edge, that vertical distance falls to zero."], "on_the_method": {"known_error": "We have no test on magnets or on bands as narrow as its holes', whose masses depend strongly on the functional and the U, and whose real carriers often hop as small polarons."}}, "run_times": {"this_property": ["r²SCAN+U single point with band energies, 5 runs (22 atoms, 144 k-points, spin-polarised): from 19 s (bands at 60 k-points) to 87 s (bands at 320 k-points) on 16 vCPUs (Intel Xeon), summing to 3.9 min.", "BoltzTraP2, band interpolation and Boltzmann transport (22 atoms, 8 bands, 286 irreducible k-points): 5 s on 4 vCPUs (Intel Xeon).", "Together these used 62 vCPU-minutes."]}}